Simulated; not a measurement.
{"formula": "Ca3AlO", "space_group": "Pm-3m", "property": "vacancy", "of": {"defect": "Al vacancy", "charge": 0}, "method": {"name": "r²SCAN supercell, relaxed in a fixed cell", "program": "dft", "known_error": "In 25 pure metals the vacancy's energy was 0.3 eV from the measured one on average and up to 1.1 eV off; no alloy or metallic compound was checked, and of magnetic compounds only two oxides, whose O vacancies were 0.3 and 0.9 eV too high."}, "notes": ["It is in a ferromagnetic supercell of 50 atoms that repeats every 10.8 Å.", "In the compound the chemical potential of Al is at most its element's, and wherever it is lower, the vacancy costs less by as much.", "The remaining notes are on the crystal's structure and ground state.", "r²SCAN can give a metal moments that are too large, or that the real one lacks, and can choose the wrong order."], "caution": "The crystal's structure or ground state is in some doubt; see the notes after the results.", "structure": {"cell": {"a": 4.822}, "sites": [["Ca", "3c", 0, 0.5, 0.5], ["Al", "1a", 0, 0, 0], ["O", "1b", 0.5, 0.5, 0.5]], "relaxed_in": "r²SCAN", "starting_structure": "a calculated one, made by putting other elements into a structure from the Materials Project or the Crystallography Open Database and relaxing it with the learned potential PET-OMat"}, "values": {"formation_energy_with_its_atom_put_in_its_element_eV": 1.01, "the_same_with_no_atom_moved_eV": 1.22, "element_as": "fcc Al (space group Fm-3m)", "change_of_net_moment_muB": -1.5}, "ground_state": {"method": "r²SCAN", "program": "dft", "energy_above_hull_meV_per_atom": 13, "magnetic_order": "ferromagnetic", "kind_of_order_is_decided_in_this_method": false}, "notes_on_the_results": {"notes": ["Relaxing moves the nearest atoms: 12 Ca by 0.07 Å outwards on average.", "A learned potential (PET-OMat) gave DFT its first guess, and found no other low minimum by pushing the atoms around this vacancy.", "The remaining notes are on the crystal's structure and ground state.", "The magnetic order is undecided, since a rougher run with opposed spins, which are slight within the atomic spheres, ended near or below parallel spins and wasn't followed up."]}, "run_times": {"this_property": ["The learned potential PET-OMat, relaxations of a supercell with a vacancy (49 atoms, 1 defect position): 24 s on 16 vCPUs (Intel Xeon).", "r²SCAN relaxation in a fixed cell, 2 runs (18 k-points, spin-polarised): 2.8 min (49 atoms, 3 steps) and 4.1 min (50 atoms, 4 steps) on 16 vCPUs (Intel Xeon).", "r²SCAN single point, 3 runs (spin-polarised): from 78 s (5 atoms, 1,500 k-points) to 16 min (49 atoms, 150 k-points) on 16 vCPUs (Intel Xeon), summing to 19 min.", "r²SCAN single point (5 atoms, 180 k-points, spin-polarised): 32 s on 4 vCPUs (Intel Xeon).", "Together these used 7.0 vCPU-hours.", "Its runs, timed or not, include those on the perfect crystal, but not any shared ones behind its element's energy."]}}